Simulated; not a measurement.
{"formula": "YZrO3", "space_group": "C2", "property": "lattice thermal conductivity", "of": {"temperature_K": 300}, "method": {"name": "the phonons' Boltzmann equation with three-phonon, four-phonon and isotope scattering, and wave-like tunnelling between branches, on forces from r²SCAN", "program": "The DFT code, phono3py 4.13 and FourPhonon 1.3, with our own scripts for the force constants", "known_error": "In our test of r²SCAN near 300 K on 44 crystals that are bonded in three dimensions, it lay typically 13% above single crystals' measured values and 50% above polycrystals', and one in ten was off by a factor of 2."}, "notes": ["The crystal is taken as perfectly ordered, and any mixing of its elements on one kind of site, as in a solid solution, would usually lower the conductivity, and greatly if their masses differ widely.", "The conductivity is a mean over directions, for the perfect lattice as it is at 0 K, whether or not that survives to this temperature.", "The force constants were fitted to the forces in 142 randomly displaced supercells, with Born charges found by perturbation theory with r²SCAN.", "The strongest bonds set the cubic forces' share, which says little of a loosely held atom.", "The carriers' medians are weighted by the heat that each mode carries, and that of the free path needn't be the product of the other two. These medians follow whichever modes still carry the heat, so more scattering can raise them.", "Branches are counted from the lowest at each wavevector.", "The phonons' mesh has 150 wavevectors, and a listed mode's share of the heat is that of all its equivalent wavevectors together. The modes nearest Γ also stand for the longer waves that the mesh misses, so their shares, and those of the lowest frequencies, depend on the mesh.", "Tunnelling between branches is in the conductivity, and is left out of the shares of the heat and of the medians.", "An element's sites are numbered in the order in which the structure lists them.", "Wavevectors q are in the reciprocal axes of the conventional cell."], "caution": "The crystal's structure or ground state is in some doubt; see the notes after the results.", "structure": {"cell": {"a": 14.656, "b": 10.292, "c": 10.336, "beta": 134.8}, "sites": [["Y", "2a", 0, 0, 0], ["Y", "2a", 0, 0.4982, 0], ["Y", "4c", 0.0213, 0.2134, 0.7583], ["Y", "4c", 0.0207, 0.7142, 0.2826], ["Y", "4c", 0.2316, 0.9823, 0.461], ["Zr", "2b", 0, 0.4646, 0.5], ["Zr", "2b", 0, 0.968, 0.5], ["Zr", "4c", 0.2286, 0.4822, 0.9979], ["Zr", "4c", 0.2363, 0.7163, 0.7608], ["Zr", "4c", 0.2386, 0.215, 0.7173], ["O", "4c", 0.1135, 0.8464, 0.2172], ["O", "4c", 0.1161, 0.3515, 0.0067], ["O", "4c", 0.1187, 0.338, 0.4819], ["O", "4c", 0.1232, 0.1407, 0.2397], ["O", "4c", 0.1254, 0.5916, 0.5353], ["O", "4c", 0.1281, 0.6257, 0.9997], ["O", "4c", 0.1304, 0.086, 0.7255], ["O", "4c", 0.1304, 0.8399, 0.786], ["O", "4c", 0.1444, 0.5833, 0.2758], ["O", "4c", 0.1478, 0.8501, 0.5417], ["O", "4c", 0.1502, 0.0765, 0.0107], ["O", "4c", 0.1603, 0.3518, 0.7804]], "relaxed_in": "r²SCAN", "starting_structure": "a calculated one from the Alexandria database"}, "values": {"conductivity_W_per_m_K": 2.7, "conductivity_by_axis_W_per_m_K": {"a": 2.9, "b": 2.6, "c": 2.7}, "principal_conductivities_W_per_m_K": [2.5, 2.6, 2.9], "isotopically_pure_conductivity_W_per_m_K": 2.7, "conductivity_in_100_nm_grains_W_per_m_K": 2.0, "conductivity_by_axis_within_one_100_nm_grain_W_per_m_K": {"a": 2.2, "b": 2.0, "c": 2.0}, "frequency_below_which_heat_is_carried_in_100_nm_grains_cm-1": {"50%": 70, "90%": 175}, "percent_of_heat_by_the_lowest_three_branches_in_100_nm_grains": 59, "lattice_thermal_diffusivity_mm2_per_s": 1.1, "isochoric_heat_capacity_MJ_per_m3_K": 2.41, "heat_carriers": {"median_free_path_nm": 31, "median_speed_km_per_s": 3.6, "median_lifetime_ps": 7.7, "percent_of_heat_capacity_that_carries_half_the_heat": 0.29}, "frequency_below_which_heat_is_carried_cm-1": {"50%": 53, "90%": 142}, "percent_of_heat_by_frequency_cm-1": {"0 to 40": 31, "40 to 60": 26, "60 to 80": 14, "80 to 100": 12, "100 to 120": 6, "120 to 140": 1, "140 to 160": 2, "160 to 180": 2, "180 to 200": 1, "over 200": 5}, "percent_of_heat_by_branch": {"1": 16, "2": 43, "3": 9, "4": 12, "5": 3, "6": 1, "7 to 120": 15}, "modes_that_carry_the_most_heat": [{"branch": 2, "at": "q = (1/3, 1/5, −1/5)", "equivalent_wavevectors": 4, "frequency_cm-1": 39, "speed_km_per_s": 3.6, "lifetime_ps": 30, "percent_of_heat": 6.4}, {"branch": 2, "at": "q = (1/3, 0, −1/5)", "equivalent_wavevectors": 2, "frequency_cm-1": 30, "speed_km_per_s": 3.9, "lifetime_ps": 36, "percent_of_heat": 5.2}, {"branch": 2, "at": "q = (0, 0, 1/5)", "equivalent_wavevectors": 2, "frequency_cm-1": 35, "speed_km_per_s": 3.7, "lifetime_ps": 32, "percent_of_heat": 5.0}, {"branch": 1, "at": "q = (1/3, 0, −1/5)", "equivalent_wavevectors": 2, "frequency_cm-1": 30, "speed_km_per_s": 3.7, "lifetime_ps": 36, "percent_of_heat": 4.8}, {"branch": 3, "at": "q = (0, 1/5, 0)", "equivalent_wavevectors": 2, "frequency_cm-1": 46, "speed_km_per_s": 7.0, "lifetime_ps": 12, "percent_of_heat": 4.4}, {"branch": 2, "at": "q = (0, 1/5, 1/5)", "equivalent_wavevectors": 4, "frequency_cm-1": 42, "speed_km_per_s": 3.6, "lifetime_ps": 17, "percent_of_heat": 4.0}, {"branch": 1, "at": "q = (0, 1/5, 1/5)", "equivalent_wavevectors": 4, "frequency_cm-1": 41, "speed_km_per_s": 3.6, "lifetime_ps": 15, "percent_of_heat": 3.5}, {"branch": 2, "at": "q = (0, 1/5, 0)", "equivalent_wavevectors": 2, "frequency_cm-1": 25, "speed_km_per_s": 3.8, "lifetime_ps": 32, "percent_of_heat": 3.4}], "heat_capacity_weighted_anharmonic_linewidth_percent_of_frequency": 3.8, "cubic_forces_at_classical_thermal_displacements_percent_of_harmonic": 15, "four_phonon_percent_of_heat_carrying_phonons_scattering": 13, "tunnelling_percent_of_conductivity": 29}, "ground_state": {"method": "r²SCAN", "program": "dft", "energy_above_hull_meV_per_atom": 87, "magnetic_order": "none"}, "notes_on_the_results": {"notes": ["The direction of the lowest principal value lies 2° from the normal to a and b.", "The conductivity would be 14% higher without four-phonon scattering, and unchanged in the relaxation-time approximation.", "Our own correction for the longest sound waves, which phono3py's mesh samples poorly, gives 15% of the conductivity.", "The grains' walls are taken to scatter every phonon. The conductivity in grains includes 0.77 W/(m K) of tunnelling, which was calculated again with the walls' scattering added to the modes' widths. The values by axis within one grain include tunnelling.", "Tunnelling isn't calculated again for the mean values without four-phonon scattering and with one isotope of each element, but is held at 0.77 W/(m K).", "By the fitted force constants, the lowest optical mode at Γ is 67 cm⁻¹, with 88% of its kinetic energy on Zr (80% on Zr1); and the lowest mode of the waves that double the cell, at the zone-boundary point q = (1, 0, 0), is 64 cm⁻¹, with 84% of its kinetic energy on Zr (74% on Zr1). A mode can be low because its atoms are heavy, so these shares needn't show which atom is held most loosely.", "A separate calculation of its harmonic spectrum, by frozen waves, found no imaginary mode at its own wavevectors.", "The remaining notes are on the crystal's structure and ground state.", "Learned potentials relaxed some other structures of this formula and put them higher, and DFT didn't calculate them, so one may still be lower.", "At its size, the gap in r²SCAN is typically 20 to 40% too narrow, by our tests, and can be under half the real one."]}, "run_times": {"this_property": ["Drawing of randomly displaced supercells: 12 s on 4 vCPUs (Intel Xeon).", "r²SCAN single point, 61 runs: from 38 s (120 atoms, 4 k-points) to 7.6 min (200 atoms, 4 k-points) on 4 vCPUs, summing to 2.5 h.", "r²SCAN single point, 72 runs: from 15 s (120 atoms, 4 k-points) to 2.0 min (200 atoms, 2 k-points) on 16 vCPUs, summing to 57 min.", "r²SCAN single point, 13 runs: from 3 s (160 atoms, 4 k-points) to 4 s (160 atoms, 2×2×2 k-mesh) on one H100 GPU, summing to 45 s.", "r²SCAN DFPT permittivity and Born charges with their ground state (40 atoms, 72 k-points, further k-points of its own for the field's response): 3.5 min on 16 vCPUs (Intel Xeon).", "phono3py and FourPhonon, phonon Boltzmann transport with three-phonon scattering and randomly sampled four-phonon processes, after a fit of force constants to given forces (40 atoms, 150 three-phonon q-points): 51 min on 16 vCPUs (AMD EPYC).", "Together these used 40 vCPU-hours and 45 s of an H100."]}}